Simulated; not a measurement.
{"material": "amorphous La₀.₉Ga₀.₁O₁.₅ on GaN", "family": "amorphous insulators on GaN and silicon carbide", "design": {"channel": "GaN", "host": "La", "guest": "Ga", "share": 0.1, "nitrogen": 0}, "what": "one periodic stack of amorphous La₀.₉Ga₀.₁O₁.₅ and GaN(0001), with two interfaces", "formula": "Ga124La36H18N120O69", "method": "Quenched from the melt with the learned potential PET-MAD, and partly relaxed in r²SCAN with the channel's inner planes held. The barriers use this stack's line-up, HSE06 edges for the channel, and dielectric-dependent PBE0 edges for the vibrating glass. The channel is two mirrored halves, whose backs are capped with hydrogen and face each other across a gap.", "check_against_measurements": {"summary": "Barriers for holes were compared with 18 photoemission values from three groups, mostly of simple oxides on GaN. A change of insulator within one group's values was 0.63 eV off, against 1.03 eV for predicting no change, but among the metal oxides alone it was hardly better than predicting no change. Barriers for electrons failed the same check (1.6 eV off, no better than no change), and oxynitrides, the interface's own dipole and the other properties are unchecked.", "properties": {"barrier for holes": {"bar": "missed, with an error in a change of 0.63 eV, where 0.5 was allowed and predicting no change gives 1.03", "least_change_taken_as_resolved": "0.65 eV"}}, "failed": {"barrier for electrons": "an error in a change of 1.63 eV, against a bar of 0.50 and 1.60 for predicting no change"}}, "known_limit": "Against 12 measured cases on GaN and SiC, ten of this method's conduction edges were within about 0.8 eV, as often high as low. MgO's was about 3 eV too low, and that of an oxide of Al and Ti 1.5 eV too high. So a change in the barrier for electrons between insulators was no better than predicting none.", "caveats": ["By our own rule, a cell is partly crystallised if its cations' strongest Bragg peak is over half a perfect crystal's. Glassy ones have 0.15 to 0.4 of it, and some lie between.", "The hybrid's gaps of these glasses can miss those of real films by about 2 eV either way. Silica's is 9.9 eV against a measured 8.9 (Afanas'ev and Stesmans, 2000), and MgO's barriers on GaN are 2.3 eV for holes and 0.1 for electrons, against a measured 1.2 and 2.8 (Supardan and colleagues, 2019)."], "against_photoemission": "This very pair wasn't compared. In the check's La₂O₃ on GaN, the barrier for holes is 0.97 eV below one group's measured value. This design may miss by another amount.", "quench_ps": 13.8, "partly_crystallised": false, "strongest_bragg_peak_of_the_cations": 0.312, "barriers_ev": {"electrons": 1.824, "holes": 0.232}, "r2scan_gap_at_one_k_point_ev": 2.064, "largest_force_left_ev_angstrom": 0.732, "structure_from_learned_potential": {"lattice_angstrom": [[9.567, 5.524, 0.0], [-9.567, 5.524, 0.0], [0.0, 0.0, 48.655]], "sites_fractional": [["Ga", 0.0149, 0.5014, 0.5756], ["Ga", 0.1741, 0.8352, 0.5803], ["Ga", 0.9936, 0.0121, 0.5759], ["Ga", 0.1693, 0.3319, 0.5682], ["Ga", 0.335, 0.6676, 0.5792], ["Ga", 0.34, 0.1639, 0.5776], ["Ga", 0.5022, 0.4927, 0.5804], ["Ga", 0.6619, 0.8253, 0.5676], ["Ga", 0.5143, 0.0024, 0.5775], ["Ga", 0.6843, 0.3345, 0.5784], ["Ga", 0.842, 0.673, 0.5781], ["Ga", 0.849, 0.1587, 0.5751], ["N", 0.1753, 0.6734, 0.5634], ["N", 0.3427, 0.999, 0.5649], ["N", 0.1717, 0.1651, 0.563], ["N", 0.3389, 0.5004, 0.5648], ["N", 0.4977, 0.8294, 0.5626], ["N", 0.5101, 0.332, 0.5653], ["N", 0.6664, 0.6591, 0.5644], ["N", 0.8266, 0.9889, 0.5594], ["N", 0.6821, 0.1678, 0.5641], ["N", 0.8454, 0.5061, 0.5647], ["N", 0.0078, 0.8455, 0.5659], ["N", 0.0024, 0.33, 0.561], ["Ga", 0.1682, 0.6687, 0.5237], ["Ga", 0.3339, 0.9989, 0.5243], ["Ga", 0.1678, 0.1644, 0.5221], ["Ga", 0.3368, 0.5032, 0.5231], ["Ga", 0.4972, 0.8333, 0.5223], ["Ga", 0.5016, 0.333, 0.5244], ["Ga", 0.6669, 0.6629, 0.5228], ["Ga", 0.8338, 0.0002, 0.5204], ["Ga", 0.668, 0.167, 0.5237], ["Ga", 0.8345, 0.5004, 0.5239], ["Ga", 0.0019, 0.8348, 0.5244], ["Ga", 0.9984, 0.3334, 0.5213], ["N", 0.0, 0.5, 0.5101], ["N", 0.1667, 0.8333, 0.5101], ["N", 0.0, 0.0, 0.5101], ["N", 0.1667, 0.3333, 0.5101], ["N", 0.3333, 0.6667, 0.5101], ["N", 0.3333, 0.1667, 0.5101], ["N", 0.5, 0.5, 0.5101], ["N", 0.6667, 0.8333, 0.5101], ["N", 0.5, 0.0, 0.5101], ["N", 0.6667, 0.3333, 0.5101], ["N", 0.8333, 0.6667, 0.5101], ["N", 0.8333, 0.1667, 0.5101], ["Ga", 0.0, 0.5, 0.4699], ["Ga", 0.1667, 0.8333, 0.4699], ["Ga", 0.0, 0.0, 0.4699], ["Ga", 0.1667, 0.3333, 0.4699], ["Ga", 0.3333, 0.6667, 0.4699], ["Ga", 0.3333, 0.1667, 0.4699], ["Ga", 0.5, 0.5, 0.4699], ["Ga", 0.6667, 0.8333, 0.4699], ["Ga", 0.5, 0.0, 0.4699], ["Ga", 0.6667, 0.3333, 0.4699], ["Ga", 0.8333, 0.6667, 0.4699], ["Ga", 0.8333, 0.1667, 0.4699], ["N", 0.1667, 0.6667, 0.4568], ["N", 0.3333, 1.0, 0.4568], ["N", 0.1667, 0.1667, 0.4568], ["N", 0.3333, 0.5, 0.4568], ["N", 0.5, 0.8333, 0.4568], ["N", 0.5, 0.3333, 0.4568], ["N", 0.6667, 0.6667, 0.4568], ["N", 0.8333, 1.0, 0.4568], ["N", 0.6667, 0.1667, 0.4568], ["N", 0.8333, 0.5, 0.4568], ["N", 0.0, 0.8333, 0.4568], ["N", 1.0, 0.3333, 0.4568], ["Ga", 0.1667, 0.6667, 0.4165], ["Ga", 0.3333, 1.0, 0.4165], ["Ga", 0.1667, 0.1667, 0.4165], ["Ga", 0.3333, 0.5, 0.4165], ["Ga", 0.5, 0.8333, 0.4165], ["Ga", 0.5, 0.3333, 0.4165], ["Ga", 0.6667, 0.6667, 0.4165], ["Ga", 0.8333, 1.0, 0.4165], ["Ga", 0.6667, 0.1667, 0.4165], ["Ga", 0.8333, 0.5, 0.4165], ["Ga", 0.0, 0.8333, 0.4165], ["Ga", 1.0, 0.3333, 0.4165], ["N", 0.0, 0.5, 0.4034], ["N", 0.1667, 0.8333, 0.4034], ["N", 0.0, 0.0, 0.4034], ["N", 0.1667, 0.3333, 0.4034], ["N", 0.3333, 0.6667, 0.4034], ["N", 0.3333, 0.1667, 0.4034], ["N", 0.5, 0.5, 0.4034], ["N", 0.6667, 0.8333, 0.4034], ["N", 0.5, 0.0, 0.4034], ["N", 0.6667, 0.3333, 0.4034], ["N", 0.8333, 0.6667, 0.4034], ["N", 0.8333, 0.1667, 0.4034], ["Ga", 0.0, 0.5, 0.3631], ["Ga", 0.1667, 0.8333, 0.3631], ["Ga", 0.0, 0.0, 0.3631], ["Ga", 0.1667, 0.3333, 0.3631], ["Ga", 0.3333, 0.6667, 0.3631], ["Ga", 0.3333, 0.1667, 0.3631], ["Ga", 0.5, 0.5, 0.3631], ["Ga", 0.6667, 0.8333, 0.3631], ["Ga", 0.5, 0.0, 0.3631], ["Ga", 0.6667, 0.3333, 0.3631], ["Ga", 0.8333, 0.6667, 0.3631], ["Ga", 0.8333, 0.1667, 0.3631], ["N", 0.1667, 0.6667, 0.35], ["N", 0.3333, 1.0, 0.35], ["N", 0.1667, 0.1667, 0.35], ["N", 0.3333, 0.5, 0.35], ["N", 0.5, 0.8333, 0.35], ["N", 0.5, 0.3333, 0.35], ["N", 0.6667, 0.6667, 0.35], ["N", 0.8333, 1.0, 0.35], ["N", 0.6667, 0.1667, 0.35], ["N", 0.8333, 0.5, 0.35], ["N", 0.0, 0.8333, 0.35], ["N", 1.0, 0.3333, 0.35], ["H", 0.3333, 1.0, 0.329], ["H", 0.1667, 0.1667, 0.329], ["H", 0.3333, 0.5, 0.329], ["H", 0.5, 0.8333, 0.329], ["H", 0.6667, 0.6667, 0.329], ["H", 0.6667, 0.1667, 0.329], ["H", 0.8333, 0.5, 0.329], ["H", 0.0, 0.8333, 0.329], ["H", 1.0, 0.3333, 0.329], ["Ga", 0.0003, 0.4985, 0.0028], ["Ga", 0.1701, 0.8326, 0.9994], ["Ga", 0.9999, 0.9999, 0.9974], ["Ga", 0.1663, 0.3316, 0.9997], ["Ga", 0.3286, 0.6649, 0.0136], ["Ga", 0.334, 0.1642, 0.0], ["Ga", 0.5021, 0.4983, 0.0011], ["Ga", 0.6675, 0.8293, 0.9991], ["Ga", 0.4991, 0.9977, 0.0017], ["Ga", 0.669, 0.3267, 0.9996], ["Ga", 0.8333, 0.6637, 0.997], ["Ga", 0.8363, 0.1638, 0.0023], ["N", 0.1629, 0.6676, 0.0157], ["N", 0.3333, 0.998, 0.0137], ["N", 0.1675, 0.1662, 0.0124], ["N", 0.3321, 0.4972, 0.0143], ["N", 0.5005, 0.8314, 0.014], ["N", 0.5023, 0.3305, 0.0126], ["N", 0.6694, 0.665, 0.013], ["N", 0.8319, 0.9946, 0.0131], ["N", 0.6672, 0.1617, 0.014], ["N", 0.8313, 0.4977, 0.0127], ["N", 0.0011, 0.8316, 0.011], ["N", 0.0021, 0.3314, 0.0144], ["Ga", 0.1623, 0.6674, 0.0558], ["Ga", 0.3328, 0.9998, 0.0537], ["Ga", 0.1662, 0.1656, 0.0529], ["Ga", 0.3331, 0.4952, 0.0551], ["Ga", 0.5048, 0.8374, 0.055], ["Ga", 0.5005, 0.3322, 0.0532], ["Ga", 0.6682, 0.6669, 0.0531], ["Ga", 0.834, 0.9991, 0.0532], ["Ga", 0.6673, 0.1672, 0.0539], ["Ga", 0.8318, 0.5002, 0.0531], ["Ga", 0.9994, 0.8332, 0.0521], ["Ga", 0.0006, 0.3328, 0.0541], ["N", 0.0, 0.5, 0.0665], ["N", 0.1667, 0.8333, 0.0665], ["N", 0.0, 0.0, 0.0665], ["N", 0.1667, 0.3333, 0.0665], ["N", 0.3333, 0.6667, 0.0665], ["N", 0.3333, 0.1667, 0.0665], ["N", 0.5, 0.5, 0.0665], ["N", 0.6667, 0.8333, 0.0665], ["N", 0.5, 0.0, 0.0665], ["N", 0.6667, 0.3333, 0.0665], ["N", 0.8333, 0.6667, 0.0665], ["N", 0.8333, 0.1667, 0.0665], ["Ga", 0.0, 0.5, 0.1068], ["Ga", 0.1667, 0.8333, 0.1068], ["Ga", 0.0, 0.0, 0.1068], ["Ga", 0.1667, 0.3333, 0.1068], ["Ga", 0.3333, 0.6667, 0.1068], ["Ga", 0.3333, 0.1667, 0.1068], ["Ga", 0.5, 0.5, 0.1068], ["Ga", 0.6667, 0.8333, 0.1068], ["Ga", 0.5, 0.0, 0.1068], ["Ga", 0.6667, 0.3333, 0.1068], ["Ga", 0.8333, 0.6667, 0.1068], ["Ga", 0.8333, 0.1667, 0.1068], ["N", 0.1667, 0.6667, 0.1199], ["N", 0.3333, 1.0, 0.1199], ["N", 0.1667, 0.1667, 0.1199], ["N", 0.3333, 0.5, 0.1199], ["N", 0.5, 0.8333, 0.1199], ["N", 0.5, 0.3333, 0.1199], ["N", 0.6667, 0.6667, 0.1199], ["N", 0.8333, 1.0, 0.1199], ["N", 0.6667, 0.1667, 0.1199], ["N", 0.8333, 0.5, 0.1199], ["N", 0.0, 0.8333, 0.1199], ["N", 1.0, 0.3333, 0.1199], ["Ga", 0.1667, 0.6667, 0.1601], ["Ga", 0.3333, 1.0, 0.1601], ["Ga", 0.1667, 0.1667, 0.1601], ["Ga", 0.3333, 0.5, 0.1601], ["Ga", 0.5, 0.8333, 0.1601], ["Ga", 0.5, 0.3333, 0.1601], ["Ga", 0.6667, 0.6667, 0.1601], ["Ga", 0.8333, 1.0, 0.1601], ["Ga", 0.6667, 0.1667, 0.1601], ["Ga", 0.8333, 0.5, 0.1601], ["Ga", 0.0, 0.8333, 0.1601], ["Ga", 1.0, 0.3333, 0.1601], ["N", 0.0, 0.5, 0.1733], ["N", 0.1667, 0.8333, 0.1733], ["N", 0.0, 0.0, 0.1733], ["N", 0.1667, 0.3333, 0.1733], ["N", 0.3333, 0.6667, 0.1733], ["N", 0.3333, 0.1667, 0.1733], ["N", 0.5, 0.5, 0.1733], ["N", 0.6667, 0.8333, 0.1733], ["N", 0.5, 0.0, 0.1733], ["N", 0.6667, 0.3333, 0.1733], ["N", 0.8333, 0.6667, 0.1733], ["N", 0.8333, 0.1667, 0.1733], ["Ga", 0.0, 0.5, 0.2135], ["Ga", 0.1667, 0.8333, 0.2135], ["Ga", 0.0, 0.0, 0.2135], ["Ga", 0.1667, 0.3333, 0.2135], ["Ga", 0.3333, 0.6667, 0.2135], ["Ga", 0.3333, 0.1667, 0.2135], ["Ga", 0.5, 0.5, 0.2135], ["Ga", 0.6667, 0.8333, 0.2135], ["Ga", 0.5, 0.0, 0.2135], ["Ga", 0.6667, 0.3333, 0.2135], ["Ga", 0.8333, 0.6667, 0.2135], ["Ga", 0.8333, 0.1667, 0.2135], ["N", 0.1667, 0.6667, 0.2267], ["N", 0.3333, 1.0, 0.2267], ["N", 0.1667, 0.1667, 0.2267], ["N", 0.3333, 0.5, 0.2267], ["N", 0.5, 0.8333, 0.2267], ["N", 0.5, 0.3333, 0.2267], ["N", 0.6667, 0.6667, 0.2267], ["N", 0.8333, 1.0, 0.2267], ["N", 0.6667, 0.1667, 0.2267], ["N", 0.8333, 0.5, 0.2267], ["N", 0.0, 0.8333, 0.2267], ["N", 1.0, 0.3333, 0.2267], ["H", 0.3333, 1.0, 0.2476], ["H", 0.1667, 0.1667, 0.2476], ["H", 0.3333, 0.5, 0.2476], ["H", 0.5, 0.8333, 0.2476], ["H", 0.6667, 0.6667, 0.2476], ["H", 0.6667, 0.1667, 0.2476], ["H", 0.8333, 0.5, 0.2476], ["H", 0.0, 0.8333, 0.2476], ["H", 1.0, 0.3333, 0.2476], ["La", 0.2807, 0.2269, 0.7016], ["O", 0.879, 0.1313, 0.8383], ["O", 0.2893, 0.8486, 0.8558], ["La", 0.5222, 0.291, 0.6417], ["O", 0.7132, 0.5002, 0.6613], ["O", 0.1483, 0.2949, 0.7339], ["O", 0.0273, 0.863, 0.9179], ["O", 0.6706, 0.2999, 0.9617], ["O", 0.2472, 0.5555, 0.6768], ["O", 0.5843, 0.1134, 0.8577], ["La", 0.8229, 0.2542, 0.882], ["La", 0.0188, 0.3952, 0.6996], ["O", 0.5683, 0.8132, 0.6682], ["O", 0.9562, 0.3572, 0.6559], ["La", 0.0492, 0.7284, 0.7849], ["O", 0.0838, 0.5771, 0.7412], ["Ga", 0.8941, 0.4582, 0.7516], ["La", 0.7769, 0.1418, 0.6433], ["O", 0.324, 0.1553, 0.615], ["O", 0.8614, 0.8128, 0.86], ["O", 0.2401, 0.979, 0.6748], ["O", 0.4951, 0.241, 0.7153], ["La", 0.477, 0.9086, 0.8864], ["O", 0.5018, 0.9988, 0.9629], ["La", 0.9373, 0.5577, 0.6395], ["La", 0.6767, 0.6852, 0.6459], ["O", 0.0814, 0.1145, 0.8873], ["O", 0.9854, 0.384, 0.9149], ["O", 0.396, 0.3475, 0.9069], ["La", 0.1781, 0.1698, 0.9295], ["O", 0.1758, 0.827, 0.6184], ["O", 0.6743, 0.0785, 0.9143], ["La", 0.6787, 0.4743, 0.7075], ["O", 0.2352, 0.9567, 0.779], ["O", 0.5775, 0.9835, 0.8001], ["La", 0.1238, 0.2218, 0.8445], ["O", 0.6638, 0.8984, 0.7414], ["O", 0.6648, 0.6345, 0.9069], ["La", 0.1377, 0.6064, 0.8461], ["O", 0.2314, 0.2953, 0.7965], ["Ga", 0.6729, 0.1426, 0.9482], ["O", 0.5779, 0.1234, 0.6647], ["La", 0.8473, 0.9448, 0.7032], ["O", 0.0048, 0.7035, 0.8283], ["La", 0.7441, 0.8753, 0.831], ["La", 0.3871, 0.0084, 0.8178], ["La", 0.4, 0.6486, 0.9525], ["O", 0.7998, 0.3418, 0.7228], ["O", 0.0673, 0.9744, 0.7245], ["La", 0.8185, 0.8472, 0.9289], ["O", 0.8254, 0.6529, 0.9588], ["O", 0.0066, 0.6172, 0.6847], ["Ga", 0.3407, 0.9949, 0.9469], ["O", 0.331, 0.1432, 0.9623], ["O", 0.3777, 0.6812, 0.9105], ["La", 0.1115, 0.9964, 0.6404], ["O", 0.8428, 0.6904, 0.6153], ["O", 0.8167, 0.1275, 0.6908], ["O", 0.8857, 0.8841, 0.6615], ["O", 0.6996, 0.6952, 0.7118], ["O", 0.9904, 0.0138, 0.9605], ["La", 0.6001, 0.1015, 0.7103], ["La", 0.4486, 0.8277, 0.7648], ["La", 0.4558, 0.6543, 0.7038], ["O", 0.3851, 0.8635, 0.7206], ["La", 0.7992, 0.5704, 0.86], ["O", 0.2331, 0.4541, 0.8537], ["O", 0.0169, 0.6531, 0.8838], ["O", 0.9304, 0.3775, 0.7812], ["O", 0.6321, 0.6526, 0.8041], ["O", 0.2108, 0.8238, 0.9622], ["La", 0.2196, 0.4392, 0.6377], ["O", 0.3635, 0.6732, 0.6164], ["Ga", 0.0016, 0.3472, 0.9498], ["O", 0.5597, 0.9954, 0.6136], ["La", 0.1865, 0.4585, 0.7701], ["O", 0.0358, 0.5127, 0.9661], ["O", 0.9263, 0.9006, 0.7854], ["La", 0.3946, 0.8584, 0.6444], ["O", 0.845, 0.1853, 0.9641], ["La", 0.6072, 0.4433, 0.9341], ["O", 0.4961, 0.4838, 0.6183], ["O", 0.944, 0.1127, 0.6046], ["La", 0.7236, 0.7362, 0.7614], ["La", 0.4827, 0.4102, 0.8048], ["O", 0.5378, 0.4414, 0.8504], ["O", 0.8207, 0.5764, 0.7572], ["La", 0.4676, 0.229, 0.875], ["La", 0.0175, 0.656, 0.9305], ["O", 0.6965, 0.3763, 0.8942], ["O", 0.4736, 0.4977, 0.9641], ["O", 0.4227, 0.6077, 0.755], ["O", 0.8782, 0.4098, 0.8453], ["La", 0.119, 0.0804, 0.7673], ["O", 0.1625, 0.3466, 0.9613], ["O", 0.3496, 0.0258, 0.91], ["O", 0.7133, 0.3287, 0.6159], ["O", 0.2302, 0.6762, 0.7971], ["La", 0.4531, 0.5617, 0.8783], ["La", 0.0971, 0.9001, 0.8717], ["O", 0.5523, 0.2523, 0.8071], ["O", 0.6325, 0.8082, 0.962], ["O", 0.4589, 0.454, 0.6883], ["O", 0.1737, 0.2211, 0.6618], ["La", 0.755, 0.2264, 0.8117], ["La", 0.1514, 0.811, 0.709], ["O", 0.2724, 0.1131, 0.8439], ["O", 0.0664, 0.4881, 0.6104], ["O", 0.5647, 0.791, 0.8614]]}, "structure_after_r2scan": {"lattice_angstrom": [[9.567, 5.524, 0.0], [-9.567, 5.524, 0.0], [0.0, 0.0, 48.655]], "sites_fractional": [["Ga", 0.0087, 0.5041, 0.5757], ["Ga", 0.169, 0.8338, 0.579], ["Ga", 0.0004, 0.0144, 0.5735], ["Ga", 0.1511, 0.3151, 0.5739], ["Ga", 0.329, 0.6619, 0.5796], ["Ga", 0.336, 0.1609, 0.5774], ["Ga", 0.4916, 0.4892, 0.5795], ["Ga", 0.6592, 0.8261, 0.5686], ["Ga", 0.509, 0.9985, 0.5778], ["Ga", 0.6755, 0.3338, 0.5799], ["Ga", 0.835, 0.675, 0.5787], ["Ga", 0.8501, 0.167, 0.5743], ["N", 0.172, 0.672, 0.5631], ["N", 0.3403, 0.9973, 0.5643], ["N", 0.1749, 0.1651, 0.5611], ["N", 0.3246, 0.4904, 0.5654], ["N", 0.4935, 0.8258, 0.5627], ["N", 0.5051, 0.3303, 0.565], ["N", 0.6602, 0.6586, 0.564], ["N", 0.8254, 0.9914, 0.5609], ["N", 0.6777, 0.168, 0.5647], ["N", 0.8377, 0.5064, 0.5652], ["N", 0.0026, 0.8425, 0.5648], ["N", 0.0005, 0.3367, 0.5605], ["Ga", 0.1681, 0.6682, 0.5238], ["Ga", 0.3337, 0.9991, 0.5243], ["Ga", 0.1692, 0.1672, 0.522], ["Ga", 0.3325, 0.4995, 0.5245], ["Ga", 0.4963, 0.8325, 0.5227], ["Ga", 0.5009, 0.3326, 0.5247], ["Ga", 0.6659, 0.6629, 0.5232], ["Ga", 0.8333, 0.0001, 0.5211], ["Ga", 0.6677, 0.1676, 0.5242], ["Ga", 0.8334, 0.5003, 0.5247], ["Ga", 0.0012, 0.834, 0.5242], ["Ga", 0.0004, 0.3348, 0.5216], ["N", 0.0, 0.5, 0.5101], ["N", 0.1667, 0.8333, 0.5101], ["N", 0.0, 0.0, 0.5101], ["N", 0.1667, 0.3333, 0.5101], ["N", 0.3333, 0.6667, 0.5101], ["N", 0.3333, 0.1667, 0.5101], ["N", 0.5, 0.5, 0.5101], ["N", 0.6667, 0.8333, 0.5101], ["N", 0.5, 0.0, 0.5101], ["N", 0.6667, 0.3333, 0.5101], ["N", 0.8333, 0.6667, 0.5101], ["N", 0.8333, 0.1667, 0.5101], ["Ga", 0.0, 0.5, 0.4699], ["Ga", 0.1667, 0.8333, 0.4699], ["Ga", 0.0, 0.0, 0.4699], ["Ga", 0.1667, 0.3333, 0.4699], ["Ga", 0.3333, 0.6667, 0.4699], ["Ga", 0.3333, 0.1667, 0.4699], ["Ga", 0.5, 0.5, 0.4699], ["Ga", 0.6667, 0.8333, 0.4699], ["Ga", 0.5, 0.0, 0.4699], ["Ga", 0.6667, 0.3333, 0.4699], ["Ga", 0.8333, 0.6667, 0.4699], ["Ga", 0.8333, 0.1667, 0.4699], ["N", 0.1667, 0.6667, 0.4568], ["N", 0.3333, 1.0, 0.4568], ["N", 0.1667, 0.1667, 0.4568], ["N", 0.3333, 0.5, 0.4568], ["N", 0.5, 0.8333, 0.4568], ["N", 0.5, 0.3333, 0.4568], ["N", 0.6667, 0.6667, 0.4568], ["N", 0.8333, 1.0, 0.4568], ["N", 0.6667, 0.1667, 0.4568], ["N", 0.8333, 0.5, 0.4568], ["N", 0.0, 0.8333, 0.4568], ["N", 1.0, 0.3333, 0.4568], ["Ga", 0.1667, 0.6667, 0.4165], ["Ga", 0.3333, 1.0, 0.4165], ["Ga", 0.1667, 0.1667, 0.4165], ["Ga", 0.3333, 0.5, 0.4165], ["Ga", 0.5, 0.8333, 0.4165], ["Ga", 0.5, 0.3333, 0.4165], ["Ga", 0.6667, 0.6667, 0.4165], ["Ga", 0.8333, 1.0, 0.4165], ["Ga", 0.6667, 0.1667, 0.4165], ["Ga", 0.8333, 0.5, 0.4165], ["Ga", 0.0, 0.8333, 0.4165], ["Ga", 1.0, 0.3333, 0.4165], ["N", 0.0, 0.5, 0.4034], ["N", 0.1667, 0.8333, 0.4034], ["N", 0.0, 0.0, 0.4034], ["N", 0.1667, 0.3333, 0.4034], ["N", 0.3333, 0.6667, 0.4034], ["N", 0.3333, 0.1667, 0.4034], ["N", 0.5, 0.5, 0.4034], ["N", 0.6667, 0.8333, 0.4034], ["N", 0.5, 0.0, 0.4034], ["N", 0.6667, 0.3333, 0.4034], ["N", 0.8333, 0.6667, 0.4034], ["N", 0.8333, 0.1667, 0.4034], ["Ga", 0.0, 0.5, 0.3631], ["Ga", 0.1667, 0.8333, 0.3631], ["Ga", 0.0, 0.0, 0.3631], ["Ga", 0.1667, 0.3333, 0.3631], ["Ga", 0.3333, 0.6667, 0.3631], ["Ga", 0.3333, 0.1667, 0.3631], ["Ga", 0.5, 0.5, 0.3631], ["Ga", 0.6667, 0.8333, 0.3631], ["Ga", 0.5, 0.0, 0.3631], ["Ga", 0.6667, 0.3333, 0.3631], ["Ga", 0.8333, 0.6667, 0.3631], ["Ga", 0.8333, 0.1667, 0.3631], ["N", 0.1667, 0.6667, 0.35], ["N", 0.3333, 1.0, 0.35], ["N", 0.1667, 0.1667, 0.35], ["N", 0.3333, 0.5, 0.35], ["N", 0.5, 0.8333, 0.35], ["N", 0.5, 0.3333, 0.35], ["N", 0.6667, 0.6667, 0.35], ["N", 0.8333, 1.0, 0.35], ["N", 0.6667, 0.1667, 0.35], ["N", 0.8333, 0.5, 0.35], ["N", 0.0, 0.8333, 0.35], ["N", 1.0, 0.3333, 0.35], ["H", 0.3333, 1.0, 0.329], ["H", 0.1667, 0.1667, 0.329], ["H", 0.3333, 0.5, 0.329], ["H", 0.5, 0.8333, 0.329], ["H", 0.6667, 0.6667, 0.329], ["H", 0.6667, 0.1667, 0.329], ["H", 0.8333, 0.5, 0.329], ["H", 0.0, 0.8333, 0.329], ["H", 1.0, 0.3333, 0.329], ["Ga", 0.9989, 0.5007, 0.0023], ["Ga", 0.1709, 0.8363, 0.9988], ["Ga", 0.0018, 0.0041, 0.9967], ["Ga", 0.1649, 0.3333, 0.9993], ["Ga", 0.3287, 0.665, 0.0106], ["Ga", 0.3345, 0.1677, 0.9999], ["Ga", 0.5002, 0.5034, 0.001], ["Ga", 0.676, 0.838, 0.9993], ["Ga", 0.4988, 1.0, 0.0007], ["Ga", 0.6674, 0.3298, 0.9988], ["Ga", 0.8342, 0.6662, 0.9958], ["Ga", 0.8366, 0.1674, 0.0011], ["N", 0.1645, 0.6703, 0.015], ["N", 0.3345, 0.0009, 0.0137], ["N", 0.1685, 0.1691, 0.0126], ["N", 0.33, 0.4977, 0.0147], ["N", 0.5013, 0.8328, 0.013], ["N", 0.5024, 0.3352, 0.0126], ["N", 0.6714, 0.6695, 0.0127], ["N", 0.837, 0.0024, 0.0135], ["N", 0.6666, 0.1641, 0.0134], ["N", 0.8303, 0.4997, 0.0126], ["N", 0.0016, 0.8343, 0.0107], ["N", 0.0012, 0.3342, 0.0142], ["Ga", 0.1634, 0.6676, 0.055], ["Ga", 0.333, 0.0001, 0.0533], ["Ga", 0.1662, 0.1661, 0.0526], ["Ga", 0.3326, 0.4962, 0.0547], ["Ga", 0.5038, 0.8366, 0.0541], ["Ga", 0.5005, 0.3329, 0.0528], ["Ga", 0.6687, 0.6675, 0.0526], ["Ga", 0.8349, 0.0007, 0.0531], ["Ga", 0.6673, 0.1673, 0.0533], ["Ga", 0.8315, 0.5004, 0.0527], ["Ga", 0.9993, 0.8335, 0.0516], ["Ga", 0.0004, 0.333, 0.0537], ["N", 0.0, 0.5, 0.0665], ["N", 0.1667, 0.8333, 0.0665], ["N", 0.0, 0.0, 0.0665], ["N", 0.1667, 0.3333, 0.0665], ["N", 0.3333, 0.6667, 0.0665], ["N", 0.3333, 0.1667, 0.0665], ["N", 0.5, 0.5, 0.0665], ["N", 0.6667, 0.8333, 0.0665], ["N", 0.5, 0.0, 0.0665], ["N", 0.6667, 0.3333, 0.0665], ["N", 0.8333, 0.6667, 0.0665], ["N", 0.8333, 0.1667, 0.0665], ["Ga", 0.0, 0.5, 0.1068], ["Ga", 0.1667, 0.8333, 0.1068], ["Ga", 0.0, 0.0, 0.1068], ["Ga", 0.1667, 0.3333, 0.1068], ["Ga", 0.3333, 0.6667, 0.1068], ["Ga", 0.3333, 0.1667, 0.1068], ["Ga", 0.5, 0.5, 0.1068], ["Ga", 0.6667, 0.8333, 0.1068], ["Ga", 0.5, 0.0, 0.1068], ["Ga", 0.6667, 0.3333, 0.1068], ["Ga", 0.8333, 0.6667, 0.1068], ["Ga", 0.8333, 0.1667, 0.1068], ["N", 0.1667, 0.6667, 0.1199], ["N", 0.3333, 1.0, 0.1199], ["N", 0.1667, 0.1667, 0.1199], ["N", 0.3333, 0.5, 0.1199], ["N", 0.5, 0.8333, 0.1199], ["N", 0.5, 0.3333, 0.1199], ["N", 0.6667, 0.6667, 0.1199], ["N", 0.8333, 1.0, 0.1199], ["N", 0.6667, 0.1667, 0.1199], ["N", 0.8333, 0.5, 0.1199], ["N", 0.0, 0.8333, 0.1199], ["N", 1.0, 0.3333, 0.1199], ["Ga", 0.1667, 0.6667, 0.1601], ["Ga", 0.3333, 1.0, 0.1601], ["Ga", 0.1667, 0.1667, 0.1601], ["Ga", 0.3333, 0.5, 0.1601], ["Ga", 0.5, 0.8333, 0.1601], ["Ga", 0.5, 0.3333, 0.1601], ["Ga", 0.6667, 0.6667, 0.1601], ["Ga", 0.8333, 1.0, 0.1601], ["Ga", 0.6667, 0.1667, 0.1601], ["Ga", 0.8333, 0.5, 0.1601], ["Ga", 0.0, 0.8333, 0.1601], ["Ga", 1.0, 0.3333, 0.1601], ["N", 0.0, 0.5, 0.1733], ["N", 0.1667, 0.8333, 0.1733], ["N", 0.0, 0.0, 0.1733], ["N", 0.1667, 0.3333, 0.1733], ["N", 0.3333, 0.6667, 0.1733], ["N", 0.3333, 0.1667, 0.1733], ["N", 0.5, 0.5, 0.1733], ["N", 0.6667, 0.8333, 0.1733], ["N", 0.5, 0.0, 0.1733], ["N", 0.6667, 0.3333, 0.1733], ["N", 0.8333, 0.6667, 0.1733], ["N", 0.8333, 0.1667, 0.1733], ["Ga", 0.0, 0.5, 0.2135], ["Ga", 0.1667, 0.8333, 0.2135], ["Ga", 0.0, 0.0, 0.2135], ["Ga", 0.1667, 0.3333, 0.2135], ["Ga", 0.3333, 0.6667, 0.2135], ["Ga", 0.3333, 0.1667, 0.2135], ["Ga", 0.5, 0.5, 0.2135], ["Ga", 0.6667, 0.8333, 0.2135], ["Ga", 0.5, 0.0, 0.2135], ["Ga", 0.6667, 0.3333, 0.2135], ["Ga", 0.8333, 0.6667, 0.2135], ["Ga", 0.8333, 0.1667, 0.2135], ["N", 0.1667, 0.6667, 0.2267], ["N", 0.3333, 1.0, 0.2267], ["N", 0.1667, 0.1667, 0.2267], ["N", 0.3333, 0.5, 0.2267], ["N", 0.5, 0.8333, 0.2267], ["N", 0.5, 0.3333, 0.2267], ["N", 0.6667, 0.6667, 0.2267], ["N", 0.8333, 1.0, 0.2267], ["N", 0.6667, 0.1667, 0.2267], ["N", 0.8333, 0.5, 0.2267], ["N", 0.0, 0.8333, 0.2267], ["N", 1.0, 0.3333, 0.2267], ["H", 0.3333, 1.0, 0.2476], ["H", 0.1667, 0.1667, 0.2476], ["H", 0.3333, 0.5, 0.2476], ["H", 0.5, 0.8333, 0.2476], ["H", 0.6667, 0.6667, 0.2476], ["H", 0.6667, 0.1667, 0.2476], ["H", 0.8333, 0.5, 0.2476], ["H", 0.0, 0.8333, 0.2476], ["H", 1.0, 0.3333, 0.2476], ["La", 0.2566, 0.2598, 0.7021], ["O", 0.8556, 0.1389, 0.8387], ["O", 0.2819, 0.8813, 0.8528], ["La", 0.479, 0.2936, 0.6448], ["O", 0.6771, 0.5102, 0.659], ["O", 0.1125, 0.3216, 0.7316], ["O", 0.0366, 0.8752, 0.9186], ["O", 0.6586, 0.3034, 0.961], ["O", 0.2131, 0.5945, 0.6764], ["O", 0.5884, 0.1522, 0.8574], ["La", 0.8179, 0.2809, 0.8822], ["La", 0.9682, 0.3952, 0.702], ["O", 0.5445, 0.8255, 0.6699], ["O", 0.9356, 0.3576, 0.6568], ["La", 0.0153, 0.748, 0.7845], ["O", 0.0436, 0.583, 0.7415], ["Ga", 0.8552, 0.4661, 0.7537], ["La", 0.7364, 0.1408, 0.6443], ["O", 0.3058, 0.1428, 0.6141], ["O", 0.8453, 0.8239, 0.8675], ["O", 0.1897, 0.9182, 0.6703], ["O", 0.471, 0.2633, 0.7029], ["La", 0.4718, 0.9357, 0.8822], ["O", 0.4999, 0.0011, 0.9618], ["La", 0.9004, 0.5513, 0.64], ["La", 0.6353, 0.6889, 0.6445], ["O", 0.0587, 0.1224, 0.8899], ["O", 0.9937, 0.3968, 0.9138], ["O", 0.3927, 0.367, 0.9073], ["La", 0.1831, 0.1844, 0.9296], ["O", 0.1579, 0.826, 0.6162], ["O", 0.6708, 0.0932, 0.913], ["La", 0.6738, 0.4983, 0.7054], ["O", 0.1913, 0.978, 0.7769], ["O", 0.5364, 0.0166, 0.7969], ["La", 0.0998, 0.2381, 0.8459], ["O", 0.622, 0.9008, 0.7396], ["O", 0.6219, 0.6674, 0.9142], ["La", 0.1333, 0.6324, 0.8438], ["O", 0.1857, 0.2973, 0.7955], ["Ga", 0.6694, 0.1508, 0.9474], ["O", 0.5317, 0.1095, 0.6628], ["La", 0.8055, 0.9485, 0.7006], ["O", 0.9914, 0.7399, 0.8289], ["La", 0.7428, 0.883, 0.8327], ["La", 0.3506, 0.0415, 0.8141], ["La", 0.4532, 0.7007, 0.9471], ["O", 0.7519, 0.3431, 0.7263], ["O", 0.0335, 0.9904, 0.7213], ["La", 0.8345, 0.8784, 0.9246], ["O", 0.8281, 0.6537, 0.9579], ["O", 0.9284, 0.5958, 0.6882], ["Ga", 0.3391, 0.0027, 0.9458], ["O", 0.3304, 0.1484, 0.9625], ["O", 0.3619, 0.7171, 0.9087], ["La", 0.0829, 0.9883, 0.6397], ["O", 0.83, 0.7044, 0.6154], ["O", 0.7733, 0.1382, 0.6922], ["O", 0.8461, 0.916, 0.6561], ["O", 0.671, 0.7049, 0.7107], ["O", 0.995, 0.025, 0.9603], ["La", 0.5572, 0.1054, 0.7096], ["La", 0.4159, 0.8392, 0.7658], ["La", 0.4217, 0.6726, 0.7045], ["O", 0.3457, 0.8751, 0.7224], ["La", 0.7935, 0.5864, 0.8581], ["O", 0.2326, 0.4767, 0.8495], ["O", 0.0165, 0.6683, 0.8826], ["O", 0.8975, 0.385, 0.7819], ["O", 0.6146, 0.6691, 0.806], ["O", 0.2121, 0.8322, 0.9618], ["La", 0.1912, 0.4518, 0.6414], ["O", 0.3483, 0.6677, 0.6169], ["Ga", 0.0025, 0.3554, 0.9489], ["O", 0.5484, 0.9833, 0.6134], ["La", 0.1514, 0.4702, 0.7707], ["O", 0.0259, 0.5151, 0.9656], ["O", 0.8836, 0.9091, 0.7852], ["La", 0.3577, 0.8573, 0.645], ["O", 0.8415, 0.1955, 0.9633], ["La", 0.6082, 0.4662, 0.9346], ["O", 0.4808, 0.483, 0.6168], ["O", 0.9951, 0.1587, 0.5998], ["La", 0.6795, 0.74, 0.7612], ["La", 0.4448, 0.4354, 0.8088], ["O", 0.5325, 0.4725, 0.8529], ["O", 0.793, 0.5939, 0.7576], ["La", 0.4614, 0.2556, 0.8742], ["La", 0.0272, 0.6658, 0.9293], ["O", 0.7, 0.4102, 0.8946], ["O", 0.4737, 0.5158, 0.9648], ["O", 0.3969, 0.6162, 0.7581], ["O", 0.8773, 0.4339, 0.8441], ["La", 0.0689, 0.0925, 0.7652], ["O", 0.1539, 0.3426, 0.9615], ["O", 0.3477, 0.0457, 0.9095], ["O", 0.6901, 0.3263, 0.6176], ["O", 0.198, 0.6927, 0.7957], ["La", 0.435, 0.5822, 0.8793], ["La", 0.0932, 0.9168, 0.8723], ["O", 0.5228, 0.2812, 0.8083], ["O", 0.6706, 0.8523, 0.9621], ["O", 0.4146, 0.4813, 0.6834], ["O", 0.1811, 0.2199, 0.6594], ["La", 0.7246, 0.235, 0.8129], ["La", 0.1079, 0.8024, 0.7096], ["O", 0.2551, 0.1453, 0.8449], ["O", 0.0417, 0.4912, 0.6114], ["O", 0.5483, 0.8052, 0.8592]]}, "definitions": "The barrier for holes is the channel's valence edge less the insulator's, and that for electrons is the insulator's conduction edge less the channel's. By our own rule, the glass's valence edge passes over one filled level for every 20 anions, which in oxides usually puts it 0.2 to 0.7 eV under the highest, and with nitrogen can put it further. Its conduction edge passes over up to as many empty levels that are spread over fewer than ten atoms.", "run_times": ["r²SCAN and HSE06 on the channel's crystal (4 atoms): 11 s on 16 vCPUs (Intel Xeon).", "melt, quench and vibrations of the glass with PET-MAD, 6 runs (95 atoms): 1,772 to 2,278 s each on 4 vCPUs (AMD EPYC, Intel Xeon).", "r²SCAN relaxation of the glass in the DFT code, 6 runs (95 atoms): 140 to 1,035 s each on 16 vCPUs (AMD EPYC).", "levels of the glass in the DFT code, once with HSE06 and twice with dielectric-dependent PBE0, 6 runs (95 atoms): 300 to 562 s each on 16 vCPUs (AMD EPYC, Intel Xeon).", "melt and quench of the insulator on the channel with PET-MAD, 10 runs (277 atoms): 1,305 to 1,828 s each on 16 vCPUs (AMD EPYC).", "r²SCAN relaxation of the stack in the DFT code, 10 runs (367 atoms): 391 to 1,354 s each on 16 vCPUs (AMD EPYC, Intel Xeon)."]}